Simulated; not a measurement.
{"series": "cyclo[C(CH3)(SiI3)CHCHCHCH]*, on the clean faces of conductors", "what_changes": "the face", "about": "These values are gathered from the members' own records, and the series may have further members that aren't given here. A pair of members is compared in the methods that have both. The methods disagree on it if two put it in opposite orders, each by more than any stated margin, and it's otherwise too close to tell if one is within that margin. Signs are counted likewise. A percentage is null where the mean size is within the margin. Agreement between methods doesn't show that they're right.", "quantities": [{"quantity": "the energy of cyclo[C(CH3)(SiI3)CHCHCHCH](g) → cyclo[C(CH3)(SiI3)CHCHCHCH]*, in eV", "methods_and_checks": ["Plane-wave PAW DFT. rev-vdW-DF2 made the structures and vibrations, from starts that learned potentials proposed, and r²SCAN+rVV10, optB88-vdW and RPBE are single points on those structures. optB88-vdW is close kin to rev-vdW-DF2, so their agreement shows little, and RPBE has no dispersion, so it binds large fragments too weakly. A star marks what is adsorbed. Each fragment is alone in its cell on a clean face, where a film that grows is crowded and rough. Energies are electronic, with no zero-point energy unless they say so. Against 9 binding energies of H, O and small molecules on Ru, Rh and Ir, derived from measurements, the mean absolute error was 0.33 eV (29% of the mean size) in rev-vdW-DF2, 0.49 (43%) in r²SCAN+rVV10, 0.33 (29%) in optB88-vdW and 0.29 (25%) in RPBE. In rev-vdW-DF2, all of them were too strong. RPBE's error is mostly that of NH₃ and two alkanes, which it binds too weakly or not at all. In rev-vdW-DF2, 7 differences between them of over 0.2 eV (0.61 on average) were 25% off, and 100% had the right sign. So rev-vdW-DF2 missed our pass mark (0.2 eV and 25%, with differences under 50% off and 85% right in sign). Trends between faces are barely tested. No measured case had a halogen, a precursor or a large ligand, or was on Mo or a compound."], "members": [{"member": "HfSi(210)", "note": "In DFT 1 of its 4 starts didn't stay whole, and the lowest of those became cyclo[C(CH3)(SiI2)CHCHCHCH]* + I*, so this minimum may be a high and short-lived one, whose energy is no guide to how strongly the face binds it.", "rev-vdW-DF2": -2.51, "r²SCAN+rVV10": -2.42, "optB88-vdW": -2.47, "RPBE": -0.08}, {"member": "PtSi(011)", "rev-vdW-DF2": -1.89, "r²SCAN+rVV10": -2.28, "optB88-vdW": -1.9, "RPBE": -0.36}, {"member": "ZrSi₂(021)", "rev-vdW-DF2": -1.27, "r²SCAN+rVV10": -1.4, "optB88-vdW": -1.31, "RPBE": 0.52}], "agreement": {"margin": 0.05, "all methods but RPBE": {"on_each_member's_sign": {"agree": 3, "disagree": 0}, "on_each_pair's_order": {"agree": 3, "disagree": 0}}, "all methods": {"on_each_member's_sign": {"agree": 2, "disagree": 1}, "on_each_pair's_order": {"agree": 2, "disagree": 1}}, "r²SCAN+rVV10 against rev-vdW-DF2": {"on_each_member's_sign": {"agree": 3, "disagree": 0}, "on_each_pair's_order": {"agree": 3, "disagree": 0}, "mean_difference": -0.143, "mean_absolute_difference_as_percent_of_the_mean_size": 10.8, "mean_absolute_difference_in_changes_between_members_as_percent_of_their_mean_size": 38.7}, "optB88-vdW against rev-vdW-DF2": {"on_each_member's_sign": {"agree": 3, "disagree": 0}, "on_each_pair's_order": {"agree": 3, "disagree": 0}, "mean_difference": -0.00333, "mean_absolute_difference_as_percent_of_the_mean_size": 1.6, "mean_absolute_difference_in_changes_between_members_as_percent_of_their_mean_size": 6.5}, "RPBE against rev-vdW-DF2": {"on_each_member's_sign": {"agree": 2, "disagree": 1}, "on_each_pair's_order": {"agree": 2, "disagree": 1}, "mean_difference": 1.92, "mean_absolute_difference_as_percent_of_the_mean_size": 101.4, "mean_absolute_difference_in_changes_between_members_as_percent_of_their_mean_size": 72.6}}}]}